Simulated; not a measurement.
{"what": "The passage of one In atom through monolayer 1H-WSe₂ with O in place of one Se of the upper face.", "series": ["Metals through monolayer 1H-WSe₂ with O in place of one Se of the upper face (the metal changes)", "In through openings in monolayer 1H-WSe₂ (the opening changes)", "In through sheets with O in place of one chalcogen of the upper face (the sheet changes)"], "method": "Plane-wave PAW DFT in our DFT code, with a smooth cutoff about 540 eV, Gaussian smearing of 0.01 eV, a dipole correction and a search for lower electronic states at each minimum and top. Structures, and every value that names no other method, are from r²SCAN+rVV10 on Γ alone, at its own lattice constant. The values of HSE06+rVV10, rev-vdW-DF2, RPBE are single points at those structures, and not their own minima or saddles. HSE06's rVV10 has our DFT code's own fitted damping. RPBE has no dispersion. Each value under energies includes the change that r²SCAN+rVV10 gave on a Γ-centred 3×3 k-mesh. The periodic cell is neutral, with one guest, and the sheet free-standing, with no substrate, metal film or field. Energies are static, with no zero-point or thermal terms, and with collinear spin and no spin–orbit coupling.", "search": "The learned potential PET-MAD-S 1.6 proposed the structures: it dropped the atom on up to ten spots of each face (or of one, where they're alike) and put it at 16 random places in the sheet, all within 2.5 Å of the defect's middle, and relaxed 13 ways through, of which 2 had their minima relaxed in DFT. The minima and tops given here were then relaxed in r²SCAN+rVV10, with every atom free and the cell fixed, the tops by a climbing elastic band. The atom was also dropped into the widest channel in r²SCAN+rVV10 itself. The path is the lowest over all those hops, which may be joined through copies by symmetry. Hops that looked far lower than the highest weren't climbed. No path was tried on which the atom stays behind in place of one of the sheet's, so a lower route may exist.", "lab_check": "The barriers are unchecked, as we found no measured one for a metal's passage through a known opening. Against related measurements, mostly on supported sheets or bulk crystals, r²SCAN+rVV10 missed two of our marks. Taking a top under the free atom's energy plus 0.3 eV as passable, it gave 4 of 5 reported outcomes (3 of them inferred with DFT's help), but not the only one that was blocked, Au at bilayer silica. For K on graphene it gave a binding 46% (0.46 eV) stronger, and a height just over 7% lower, than those on graphite, against marks of 25% and 7%. It met our marks on 6 bond lengths in graphene's holes (1.2% off on average; 4 are EXAFS fits of N-doped carbon powders) and on adatoms' sites and magnetism (5 of 6 right, but not Co's site).", "known_errors": "The search can miss a lower path or minimum. A second one, with other random starts and twice the effort, moved 5 of 58 random cases' barriers by over 0.1 eV: one down by 0.4 eV (53%), and four up by 8 to 14%. Another learned potential led DFT to a barrier over 0.1 eV lower in 2 of 27 (by 4 to 5%), and to such a deeper minimum in 1 of 28 (by 7% of its binding). Cells about twice as large moved 10 barriers by 0.05 eV on average (1.5% of their mean, but 45% of the smallest), and their binding energies by up to 7%, though the cases that depend most on the k-mesh weren't among them. In 4 cases VASP, on the same structures, differed by up to 0.02 eV in the barrier (at most 8%) and up to 0.13 eV in the binding energy (29% of that one).", "definitions": "A minimum counts if the guest has pulled none of the sheet's atoms from its place and lies within 3.3 Å of the defect's axis, or else only where no other was found. A landing is the lowest such one that an atom dropped from that side relaxed into, which can lie within the sheet, or at which the proposed paths stopped at over 2.2 Å from the middle on that side, if the way from there has the same top. A barrier is the path's top over that landing, so it leaves out the energy to get away again afterwards. The binding energy is the free atom's and the empty sheet's, less that of the deepest minimum that counts, which needn't lie on the path. A height is over the sheet's middle plane, as that lies about the atom. The solid metal is tetragonal In.", "empty_sheet": {"cell": "W27Se53O1", "unstrained_lattice_constant_A": 3.299, "faces_are_alike": false, "widest_straight_channel_radius_to_the_nuclei_A": 1.84, "cell_moment_muB": {"r²SCAN+rVV10": 0.0, "HSE06+rVV10": 0.0, "rev-vdW-DF2": 0.0, "RPBE": 0.0}, "highest_filled_and_lowest_empty_level_from_the_upper_vacuum_eV": {"r²SCAN+rVV10": [-5.39, -3.72], "HSE06+rVV10": [-5.61, -3.57]}, "about": "This is the lowest form that was found from starts near the plain cut. One whose atoms have hopped to other sites could be lower.", "largest_move_as_the_opening_relaxed_A": 0.24}, "free_atom_moment_muB": {"r²SCAN+rVV10": 1.0, "HSE06+rVV10": 1.0, "rev-vdW-DF2": 1.0, "RPBE": 1.0}, "energies": {"barrier_from_above_eV": {"r²SCAN+rVV10": 5.74, "HSE06+rVV10": 5.52, "rev-vdW-DF2": 5.83, "RPBE": 5.96}, "barrier_from_below_eV": {"r²SCAN+rVV10": 5.22, "HSE06+rVV10": 5.02, "rev-vdW-DF2": 5.39, "RPBE": 5.7}, "binding_energy_eV": {"r²SCAN+rVV10": 1.33, "HSE06+rVV10": 1.37, "rev-vdW-DF2": 1.15, "RPBE": 0.36}, "top_over_the_free_atom_eV": {"r²SCAN+rVV10": 4.41, "HSE06+rVV10": 4.16, "rev-vdW-DF2": 4.69, "RPBE": 5.6}, "deepest_minimum_over_the_solid_metal_eV": {"r²SCAN+rVV10": 1.32}, "top_over_the_solid_metal_eV": {"r²SCAN+rVV10": 7.06}, "deepest_minimum_over_an_adatom_on_the_perfect_sheet_eV": {"r²SCAN+rVV10": -0.42, "HSE06+rVV10": -0.44, "rev-vdW-DF2": -0.22, "RPBE": 0.03}, "top_over_an_adatom_on_the_perfect_sheet_eV": {"r²SCAN+rVV10": 5.32, "HSE06+rVV10": 5.08, "rev-vdW-DF2": 5.62, "RPBE": 5.99}}, "agreement": {"barrier_from_above": "The 4 functionals span 0.44 eV (8% of r²SCAN+rVV10's value), and agree on the sign.", "binding_energy": "The 4 functionals span 1.01 eV (76% of r²SCAN+rVV10's value), and agree on the sign.", "top_over_the_free_atom": "The 4 functionals span 1.44 eV (33% of r²SCAN+rVV10's value), and agree on the sign."}, "rates": {"about": "log₁₀ of the passages a second of an atom at the upper landing, by Arrhenius's law with an assumed, and not calculated, attempt frequency of 10¹³ per second. It leaves out getting away on the far side, and the atom's leaving by easier ways.", "at_100_C": {"r²SCAN+rVV10": -64.5, "HSE06+rVV10": -61.6, "rev-vdW-DF2": -65.7, "RPBE": -67.5, "spread_in_decades": 5.9}, "at_400_C": {"r²SCAN+rVV10": -30.0, "HSE06+rVV10": -28.3, "rev-vdW-DF2": -30.6, "RPBE": -31.6, "spread_in_decades": 3.3}}, "landing_from_above": {"height_A": 3.3, "nearest_neighbours_A": {"O": [2.26]}, "guest_hirshfeld_moment_muB": 0.0, "guest_bader_charge_e": 0.78, "largest_move_of_a_sheet_atom_A": 0.04, "cell_moment_muB": {"r²SCAN+rVV10": 1.0, "HSE06+rVV10": 1.0, "rev-vdW-DF2": 1.0, "RPBE": 1.0}, "about_the_moments": "On the finer k-mesh r²SCAN+rVV10 gives the cell 0.56 μB, so these moments, and the splitting of any levels, come partly from the coarser one.", "highest_filled_and_lowest_empty_level_from_the_upper_vacuum_eV": {"r²SCAN+rVV10": [-3.55, -3.48], "HSE06+rVV10": [-3.58, -3.33]}}, "landing_from_below": {"height_A": -3.91, "nearest_neighbours_A": {"Se": [2.96, 2.96, 3.0]}, "guest_hirshfeld_moment_muB": 0.02, "guest_bader_charge_e": 0.66, "largest_move_of_a_sheet_atom_A": 0.06, "cell_moment_muB": {"r²SCAN+rVV10": 1.0, "HSE06+rVV10": 1.0, "rev-vdW-DF2": 1.0, "RPBE": 1.0}, "about_the_moments": "On the finer k-mesh r²SCAN+rVV10 gives the cell 0.76 μB, so these moments, and the splitting of any levels, come partly from the coarser one.", "highest_filled_and_lowest_empty_level_from_the_upper_vacuum_eV": {"r²SCAN+rVV10": [-3.86, -3.74], "HSE06+rVV10": [-3.97, -3.6]}}, "top_of_the_path": {"height_A": -1.12, "nearest_neighbours_A": {"Se": [2.38, 2.56, 2.81], "W": [2.6, 2.8, 3.03]}, "guest_hirshfeld_moment_muB": 0.07, "guest_bader_charge_e": 0.72, "sheet_bonds_opened": ["Se–W from 2.55 to 3.38 Å", "Se–W from 2.53 to 4.71 Å"], "sheet_bonds_made": ["Se–W from 4.05 to 2.77 Å", "Se–W from 4.08 to 2.69 Å"], "largest_move_of_a_sheet_atom_A": 1.38, "cell_moment_muB": {"r²SCAN+rVV10": 1.0, "HSE06+rVV10": 1.0, "rev-vdW-DF2": 1.0, "RPBE": 1.0}, "highest_filled_and_lowest_empty_level_from_the_upper_vacuum_eV": {"r²SCAN+rVV10": [-4.7, -4.38], "HSE06+rVV10": [-4.94, -4.28]}, "energy_of_bending_the_sheet_alone_eV": 6.66}, "path": {"about": "From above to below, in r²SCAN+rVV10, without the finer mesh. Energies count from the landing from above, and the images' include the smearing's entropy.", "steps": [{"minimum_eV": 0.0, "height_A": 3.3, "nearest_neighbours_A": {"O": [2.26]}}, {"hop": "climbed", "top_eV": 5.37, "images_height_A": [3.3, 3.27, 3.1, 2.59, 1.8, 1.09, 0.55, 0.18, 0.04], "images_eV": [0.0, 0.05, 1.04, 3.05, 5.14, 5.37, 5.29, 5.25, 5.1], "images_cell_moment_muB": [1.0, 1.0, 1.0, 1.0, 1.0, 1.0, 1.0, 1.0, 1.0]}, {"minimum_eV": 5.1, "height_A": 0.04, "nearest_neighbours_A": {"Se": [2.49, 2.5], "W": [2.51, 2.72, 3.02, 3.11]}}, {"hop": "climbed", "top_eV": 5.82, "images_height_A": [0.04, 0.07, -0.5, -1.12, -1.58, -2.15, -2.78, -3.45, -3.91], "images_eV": [5.1, 5.24, 5.41, 5.82, 4.83, 4.46, 3.72, 1.51, 0.52], "images_cell_moment_muB": [1.0, 1.0, 1.0, 1.0, 1.0, 1.0, 1.0, 1.0, 1.0]}, {"minimum_eV": 0.52, "height_A": -3.91, "nearest_neighbours_A": {"Se": [2.96, 2.96, 3.0]}}], "crosses_this_far_from_the_axis_A": 2.7, "higher_paths_tops_eV": [5.85]}, "structures": {"about": "Cartesian positions in Å, from r²SCAN+rVV10, of the guest and of 24 of the sheet's atoms about its way.", "cell": [[14.846, 8.572, 0.0], [-14.846, 8.572, 0.0], [0.0, 0.0, 17.0]], "empty": ["W 3.28 -1.89 -0.03", "W 1.55 0.89 -0.09", "Se 3.20 0.01 1.63", "Se 3.30 0.01 -1.69", "W -1.55 0.89 -0.09", "O 0.00 0.00 0.94", "Se 0.00 0.00 -1.90", "Se -1.61 2.77 1.63", "Se -1.66 2.85 -1.69", "W 0.00 3.79 -0.03", "Se 1.61 2.77 1.63", "Se 1.66 2.85 -1.69", "W -1.63 -4.74 0.01", "W -3.28 -1.89 -0.03", "Se -1.59 -2.78 1.63", "Se -1.64 -2.86 -1.69", "W 1.63 -4.74 0.01", "W 0.00 -1.79 -0.09", "Se 1.59 -2.78 1.63", "Se 1.64 -2.86 -1.69", "Se -4.91 -2.84 1.67", "W -4.93 0.96 0.00", "Se -3.20 0.01 1.63", "Se -3.30 0.01 -1.69"], "landing_from_above": ["In 0.00 -0.40 3.18", "W 3.29 -1.88 -0.02", "W 1.58 0.91 -0.10", "Se 3.21 0.01 1.63", "Se 3.31 0.01 -1.70", "W -1.58 0.91 -0.10", "O 0.00 0.01 0.95", "Se 0.00 0.00 -1.87", "Se -1.61 2.78 1.63", "Se -1.66 2.86 -1.70", "W 0.00 3.79 -0.03", "Se 1.61 2.78 1.63", "Se 1.66 2.86 -1.70", "W -1.63 -4.76 0.01", "W -3.29 -1.88 -0.02", "Se -1.61 -2.79 1.63", "Se -1.64 -2.87 -1.68", "W 1.63 -4.76 0.01", "W 0.00 -1.81 -0.10", "Se 1.61 -2.79 1.63", "Se 1.64 -2.87 -1.68", "Se -4.92 -2.84 1.67", "W -4.93 0.96 0.01", "Se -3.21 0.01 1.63", "Se -3.31 0.01 -1.70"], "landing_from_below": ["In 0.00 -2.12 -3.99", "W 3.29 -1.86 -0.03", "W 1.57 0.91 -0.11", "Se 3.20 0.02 1.63", "Se 3.32 0.03 -1.71", "W -1.57 0.91 -0.11", "O 0.00 0.02 0.89", "Se 0.00 0.05 -1.93", "Se -1.61 2.77 1.62", "Se -1.67 2.86 -1.70", "W 0.00 3.79 -0.03", "Se 1.61 2.77 1.62", "Se 1.67 2.86 -1.70", "W -1.63 -4.79 0.00", "W -3.29 -1.86 -0.03", "Se -1.59 -2.78 1.59", "Se -1.66 -2.89 -1.67", "W 1.63 -4.79 0.00", "W 0.00 -1.77 -0.11", "Se 1.59 -2.78 1.60", "Se 1.66 -2.89 -1.67", "Se -4.91 -2.83 1.67", "W -4.93 0.96 0.01", "Se -3.20 0.02 1.63", "Se -3.32 0.03 -1.71"], "top_of_the_path": ["In -0.94 -1.63 -1.44", "W 3.58 -2.15 0.09", "W 1.56 1.35 -0.10", "Se 3.08 -0.03 1.64", "Se 3.21 -0.08 -1.55", "W -1.59 1.08 -0.24", "O 0.01 0.29 0.81", "Se 0.17 0.55 -2.16", "Se -1.63 2.79 1.59", "Se -1.69 3.04 -1.76", "W -0.01 3.90 -0.02", "Se 1.57 2.96 1.76", "Se 1.71 3.16 -1.76", "W -1.76 -4.92 -0.20", "W -3.49 -1.97 -0.31", "Se -1.50 -2.80 1.06", "Se -2.24 -3.42 -2.34", "W 1.69 -4.87 0.01", "W 1.22 -1.14 -0.09", "Se 1.68 -2.89 1.66", "Se 1.83 -2.99 -1.67", "Se -4.88 -2.86 1.58", "W -4.93 0.94 -0.06", "Se -3.14 -0.08 1.41", "Se -3.38 0.11 -1.87"]}, "run_times": ["relaxation with r²SCAN+rVV10 in our DFT code (3 atoms): 8 s on 8 vCPUs (AMD EPYC).", "starting structures, relaxed by the learned potential PET-MAD-S 1.6 (81 atoms): 41 s on 4 vCPUs (AMD EPYC).", "r²SCAN+rVV10 relaxations in our DFT code, with searches for lower electronic states, 12 runs (81 to 82 atoms): 166 to 2,773 s each on 16 vCPUs (AMD EPYC, AMD EPYC 9755, Intel Xeon).", "a search for resting places and paths, by the learned potential PET-MAD-S 1.6 (82 atoms): 1,154 s on 8 vCPUs (AMD EPYC).", "r²SCAN+rVV10 climbing elastic band in our DFT code, with a search for lower electronic states at its top, 4 runs (82 atoms): 3,607 to 5,537 s each on 16 vCPUs (Intel Xeon).", "single points in our DFT code, with searches for lower electronic states, by r²SCAN+rVV10, rev-vdW-DF2, RPBE, 5 runs (1 to 82 atoms): 516 to 6,774 s each on 16 vCPUs (AMD EPYC, Intel Xeon).", "HSE06+rVV10 single point in our DFT code, started from r²SCAN+rVV10's, with searches for lower electronic states, 3 runs (82 atoms): 61 to 141 s each on one H100.", "single points in our DFT code, with searches for lower electronic states, by r²SCAN+rVV10 (81 atoms): 584 s on 16 vCPUs (AMD EPYC).", "HSE06+rVV10 single point in our DFT code, started from r²SCAN+rVV10's, with searches for lower electronic states, 2 runs (1 to 81 atoms): 26 to 51 s each on one H200.", "r²SCAN+rVV10 relaxation of the solid metal in our DFT code (1 atoms): 36 s on 8 vCPUs (Intel Xeon)."]}